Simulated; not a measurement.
{"property": "adsorption energy beyond DFT", "adsorbate": "O", "adsorbate_name": "oxygen atom", "adsorbate_formula": "O", "surface": "amorphous SiO₂ with 4.1 OH per nm²", "series": ["Adsorption of single atoms on amorphous SiO₂ with 4.1 OH per nm², changing the element", "Adsorption of OHx on amorphous SiO₂ with 4.1 OH per nm², changing the number of H", "Adsorption of O on hydroxylated amorphous oxides, changing the oxide", "Adsorption of O on hydroxylated SiO₂, changing its form and face", "Adsorption of O on the metals, nitrides and oxides that meet in selective deposition, changing the surface", "Adsorption of O on amorphous SiO₂, changing how the surface is ended"], "definition": "The energy of the slab with one adsorbate, less those of the relaxed clean slab and the free adsorbate, so that a negative one means binding. It has no zero-point, thermal or spin–orbit term.", "slab": "The slab was cut from a glass that the learned potential PET-MAD-S 1.6 quenched from the melt, and that r²SCAN+rVV10 relaxed to zero stress. Its lower part is held, and the cut bonds there are capped with H or OH. That potential chose which silanols to condense, and annealed the top, and r²SCAN+rVV10 then chose among several forms. Its cell has 60 O, 29 Si and 12 H, and one adsorbate on one side, which is 0.69 per nm².", "structures": "A value beyond DFT is from single points on r²SCAN+rVV10's lattice and structures, and not at its own minimum. The structure with the adsorbate is the lowest found in which it stays whole, from poses that learned potentials proposed. It is bonded to 1 O and 1 Si of the surface. Within the slab 1 Si–O bond opened.", "methods": {"RPA": "Exact exchange and the RPA's correlation on PBEsol's orbitals, with PAW, cutoffs of 570 eV for the orbitals and 200 eV for the response, and the DFT code's own corrections for that cutoff and for the mesh. It takes the whole slab, without spin, in a cell 22 Å high, with the Γ point, and the free adsorbate in a box, spin-polarised, with 2 unpaired electrons. rSE adds renormalised single excitations.", "CCSD(T)-corrected": "The slab's value in RPA+rSE, plus CCSD(T)'s less RPA+rSE's on the slab's atoms that lie round the adsorbate, which are cut alike from the clean slab. With H on their 18 cut bonds they make a cluster of 2 separate pieces, H18O10Si8 and H2O. CCSD(T) is MP2, extrapolated from triple- and quadruple-zeta sets with half of the counterpoise correction, plus its difference from MP2 in the smaller set, with frozen cores, frozen natural orbitals and a tolerance of 1 meV. The sets are correlation-consistent, with diffuse functions on O. The cluster's RPA is extrapolated like its MP2, and its functionals take the larger set. The free adsorbate's MP2 and CCSD(T) start from restricted open-shell orbitals.", "the functionals": "Plane-wave PAW DFT, with a dipole correction and Gaussian smearing of 0.01 eV, extrapolated to none. r²SCAN+rVV10 relaxed the slabs at a cutoff of 570 eV with the Γ point. rev-vdW-DF2, RPBE-D3, HSE06-D3 and ωB97M-V are self-consistent single points on those structures, at 510 eV (570 for ωB97M-V). D3 is the dftd3 library's, with zero damping for RPBE and Becke–Johnson damping for HSE06. The free adsorbate is in a box, at Γ. The DFT code's cutoffs are the middle of a smooth edge, and its single points have its search for lower electronic states. The slab's runs have no spin, and that with the adsorbate was tested for a magnetic state."}, "known_errors": {"beyond DFT": "This sort of face and adsorbate is unchecked against measurements. Against 14 measured energies of small molecules on hydroxylated silica, CCSD(T)-corrected erred by 0.43 eV (79%) on average, nearly all by binding too strongly, which missed our marks; r²SCAN+rVV10 erred by 0.51 eV (95%) in the same cases. All but one set a powder against the best site of one patch of glass, which is a hollow or a strained Si. In tests of convergence alone, a finer mesh or a higher response cutoff moved the RPA by 0.01 eV (1%) on average. A larger cluster moved the corrected value by 0.01 eV (1%). It also keeps the difference between RPA+rSE in plane waves and in Gaussians, which was 0.02 eV (2%) on average and 0.09 eV at most.", "the functionals": "Against 14 measured energies of small molecules on hydroxylated silica, r²SCAN+rVV10 failed our check. It missed them by 0.51 eV on average (95% of their mean), mostly binding too strongly, and changes between like cases by 0.30 eV (326%). The other methods' errors in the energies were 83% in rev-vdW-DF2, 78% in RPBE-D3, 101% in HSE06-D3 and 93% in ωB97M-V. All but one of those cases set a powder against the best site of a small patch of glass, which has deep hollows and strained Si. They leave out additions across a Si–O bond, by a rule made after the first results. On quartz, the one crystal, r²SCAN+rVV10's error was 5%. None of those adsorbates was a radical or a reactive fragment. In 76 adsorptions of molecules on silicon and, less often, its oxide and nitride, mostly weak ones, the mean differences from our values corrected to CCSD(T) were 8% (0.05 eV) for r²SCAN+rVV10, 10% for rev-vdW-DF2, 12% for ωB97M-V, 15% for RPBE-D3 and 17% for HSE06-D3. In 70 random cases, two searches that were at least as thorough as this one differed by over 0.05 eV in five (by up to 1.2 eV, or about 50%), and in a sixth only one of them found a minimum with the molecule whole. So a lower structure is missed in a few per cent or more. In 25 cases, 1.3 to 2 times the area moved the energy by 0.02 eV on average (1%), and 0.19 at most. In 27 cases on nine crystalline faces, a slab half as thick again moved it by 0.01 eV on average (1%) and 0.08 at most, but on rutile TiO₂(110) the thickness moved it by up to 0.3 eV (12%). "}, "notes": ["This is one patch of 1.5 nm² of one glass, whose sites differ from each other and from other patches'. It has strained small rings, and hollows about 5 Å deep.", "The energies here count from a higher, metastable form."], "doubts": ["Some of these results are doubtful; see the notes after them."], "adsorption_energy_eV": {"CCSD(T)-corrected": -1.69, "RPA+rSE": -1.77, "RPA": -1.5, "r²SCAN+rVV10": -1.85, "rev-vdW-DF2": -2.23, "RPBE-D3": -1.88, "HSE06-D3": -1.67, "ωB97M-V": -1.74}, "agreement": "All the methods agree on the sign.", "by_how_much_each_binds_more_than_that_CCSD(T)_value_percent": {"RPA+rSE": 5, "RPA": -11, "r²SCAN+rVV10": 9, "rev-vdW-DF2": 32, "RPBE-D3": 11, "HSE06-D3": -1, "ωB97M-V": 3}, "parts_of_RPA+rSE_eV": {"without_correlation": 1.33, "RPA_correlation": -2.83, "single_excitations": -0.27}, "the_cluster": {"adsorption_energy_on_it_alone_eV": {"r²SCAN+rVV10": -1.35, "ωB97M-V": -1.23, "Hartree–Fock": 1.37, "MP2": -1.36, "RPA": -0.93, "RPA+rSE": -1.23, "CCSD(T)": -1.15}, "the_slab's_CCSD(T)_value_with_r²SCAN+rVV10_in_place_of_RPA+rSE_eV": -1.65, "whole_counterpoise_correction_of_extrapolated_MP2_eV": 0.033, "largest_T1_diagnostic": 0.016, "structure": {"about": "In Å, with z along the outward normal. The cluster's last 18 H are its caps.", "adsorbate": ["O 0.00 0.00 0.00"], "cluster": ["Si -1.58 -1.11 -3.00", "O -0.08 -0.64 -2.71", "Si -3.67 0.93 -2.50", "Si -0.54 3.84 -2.30", "O -2.58 -0.19 -2.13", "Si 3.07 1.71 -2.07", "O 1.58 1.14 -1.83", "Si 0.81 -0.22 -1.45", "O 1.81 -1.44 -1.10", "O -0.25 3.35 -0.80", "O -1.14 0.92 -0.05", "O -1.04 -3.40 0.51", "Si -0.83 2.50 0.43", "Si 2.58 -2.21 0.12", "O -2.27 3.08 0.82", "Si 0.46 -3.96 0.62", "O 1.45 -2.77 1.14", "O -3.60 -0.19 0.68", "H -2.69 0.06 0.44", "O 0.27 2.57 1.60", "H 0.26 1.90 2.29", "H -1.95 -0.94 -4.43", "H -1.77 -2.51 -2.54", "H -3.90 0.86 -3.97", "H -3.09 2.24 -2.12", "H -4.82 0.74 -1.58", "H -0.64 2.67 -3.22", "H 0.64 4.66 -2.66", "H -1.82 4.58 -2.42", "H 3.53 1.28 -3.41", "H 2.98 3.19 -2.00", "H 3.93 1.08 -1.04", "H -1.91 -3.81 0.51", "H 3.54 -1.21 0.65", "H 3.27 -3.43 -0.37", "H -3.18 3.39 0.72", "H 0.94 -4.42 -0.71", "H 0.39 -5.09 1.57", "H -4.31 0.37 0.37"]}}, "notes_on_the_results": {"doubts": ["An atom of the slab more than 5 Å from the adsorbate moved by 0.7 Å, so the value may depend on the size of the cell."]}, "run_times": ["r²SCAN+rVV10 and ωB97M-V on capped clusters or the free adsorbate, in a quadruple-zeta basis, in the DFT code (40 atoms): 12 s on one H200.", "r²SCAN+rVV10 and ωB97M-V on capped clusters or the free adsorbate, in a quadruple-zeta basis, in the DFT code (1 atoms): 3 s on 16 vCPUs (AMD EPYC).", "MP2 on capped clusters or the adsorbate, in triple- and quadruple-zeta bases, in the DFT code (1 atoms): 206 s on one H200.", "MP2 on capped clusters or the adsorbate, in triple- and quadruple-zeta bases, in the DFT code (1 atoms): 3 s on 16 vCPUs (AMD EPYC).", "the RPA on PBEsol's orbitals, for capped clusters or the adsorbate, in triple- and quadruple-zeta bases, in the DFT code (1 atoms): 130 s on one H200.", "the RPA on PBEsol's orbitals, for capped clusters or the adsorbate, in triple- and quadruple-zeta bases, in the DFT code (1 atoms): 3 s on 16 vCPUs (AMD EPYC).", "CCSD(T) on capped clusters or the free adsorbate, in a triple-zeta basis, in the DFT code (40 atoms): 30 s on one H200.", "CCSD(T) on capped clusters or the free adsorbate, in a triple-zeta basis, in the DFT code (1 atoms): 2 s on 16 vCPUs (AMD EPYC).", "the RPA on PBEsol's orbitals, in the DFT code, 2 runs (101 to 102 atoms): 61 to 65 s each on one H200.", "the RPA on PBEsol's orbitals, in the DFT code (1 atoms): 11 s on one H100."]}